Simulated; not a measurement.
{"subject": "A step of wet etching: the Si–O bond of Si(OH)₃–OTi(OH)₃, attacked in water by F⁻, with 3 further water molecules", "context": "The cluster is a free molecule that stands for one site of a silicate of Ti, with no lattice to hold it. A metal starts with at most four neighbours here, fewer than it has in many solids, and so may react far more easily than its film. Its levels include its uptake of water, which is taken to be fast, so they aren't like for like with a nonmetal's. It can take up only the case's own few waters, which it shares with any second metal, so it may still have too few. The etchant is met in ammonium fluoride and buffered HF. Clusters and etchants are crossed systematically, so this needn't be a workable etch, and one step's rate isn't a film's etch rate.", "cluster_smiles": "[OH][Ti]([OH])([OH])[O:2][Si:1](O)(O)O", "etchant_smiles": "[F-:3]", "numbered_atoms": "1 is the centre, 2 leaves it, and 3 or an atom like it attacks. Protons on N, O, S and halogens are free to move, so the names are of the starting forms.", "total_charge": -1, "method": {"search": "A learned potential (OrbMol-v2), with a correction for the solvent that we fitted to DFT, searched at random for the complexes, intermediates and saddles, with protons passing directly or by way of the other molecules. It kept only paths on which the named etchant breaks the named bond, though a water may bind the centre too, and which leave the cluster's other bonds whole. So an attack by another of the molecules, on another bond or on a capping group may be faster. It also left out structures with a further bridge to a metal, which can be much lower. Most of that search ran on a quicker network that we taught to copy the potential, which then refined the lowest. A second search tried more of the waters on each metal, and other ways of sharing them and their protons, at the minima and saddles of the likelier paths, and a third did so again at those that then seemed to decide the barrier. DFT converged those that seemed clearly lower, and ωB97M-V chose among them. B3LYP-D4 binds each of a metal's ligands about 10 kJ/mol more weakly than ωB97M-V. That, and its liking for H₃O⁺, were then allowed for in choosing those forms, the paths and the side wells. All structures are closed shells, so no path by way of radicals, or of the solid's own electrons and holes, was searched.", "structures_and_vibrations": "B3LYP-D4 in PySCF, in a C-PCM continuum of water with SMD's radii (but at least 2 Å for metals), then converged the lowest candidates, followed each saddle downhill to both its ends by relaxations in short steps, and gave the vibrations, by differences of its forces. Its basis is def2-SVP on H to F, and def2-TZVP on heavier atoms without the main groups' f functions, with diffuse functions on N, chalcogens and halogens. Every structure, vibration and energy here is from DFT or beyond. ", "energies": "Final energies are single points by PySCF, in the def2-TZVPD basis with density fitting, in SMD's continuum of water at 25 °C, with SMD18's radii for Br and I and at least 2 Å for each metal. Elements past Kr have def2's scalar-relativistic core potentials, and there is no other relativity, no spin–orbit coupling and no counterpoise correction. The second continuum is C-PCM, with 1.2 times the van der Waals radii (1.32 Å for H, and at least 2.4 Å for metals) and no surface tensions. The values in a vacuum are on the same structures. There most ions with two or more negative charges don't bind their last electrons, which only the basis holds in. CCSD(T) is a composite estimate of its basis limit in a vacuum, with ωB97M-V's solvation energy added: Hartree–Fock in quadruple zeta, MP2's correlation extrapolated from triple and quadruple zeta (both by PySCF), and Psi4's DLPNO-CCSD(T) less its local MP2 in triple zeta, with its normal cut-offs, but for a tight one on pairs and looser ones on triples. The bases are jun-cc-pV(n+d)Z for H, B to F and Al to Cl, cc-pwCVnZ for the d block, and aug-cc-pwCVnZ less its highest diffuse shell for the heavier p block, with core potentials from Cu on. The d block's outer cores and the heavier p block's d shells are correlated, and other cores are frozen. On 14 small reactions of ours, the local approximation was 0.014 eV (0.6% of their mean size) from canonical CCSD(T) on average, and at most 0.04 eV (3%), and bound every complex a little too weakly.", "charges_and_bond_orders": "Charges, Wiberg's bond orders (both in intrinsic atomic orbitals) and frontier levels are ωB97M-V's in SMD. Atoms are numbered by their lines in that point's own structure, and angles are in degrees.", "free_energies": "A free energy adds to each method's energy the zero-point and thermal terms of a rigid rotor and harmonic oscillator, with Grimme's free-rotor entropy for soft modes, at 1 mol/L. Each state is the lowest arrangement that was found for it, with no symmetry number or entropy of conformers, so values are for one bond. Changes of conformer and of hydrogen bonds, the moves of protons away from an intermediate's centre or within the reactants' and products' complexes, and a metal's uptake of water are all taken to be fast.", "barriers_and_rates": "The barrier is the largest rise in free energy along the path, from the separate reactants, their complex, or any intermediate that is reached before that rise's top. B3LYP-D4, with estimated thermal terms, judges which minima off the path are so reached. But where such a minimum seemed deep enough to raise the barrier, and its way in lay within about 30 kJ/mol of that top, ωB97M-V at 25 °C settles it for all methods. Every method's barrier is along the path that is lowest by ωB97M-V, which needn't be its own lowest. Rates are Eyring's, with no tunnelling or recrossing. The continuum is that of pure water at 25 °C at every temperature, which is a rough stand-in for a hot or concentrated bath, and its own entropy is counted in the energy. Bringing molecules together costs a gas's entropy here, so a barrier from the separate reactants probably grows too fast with temperature, by roughly 15 kJ/mol in 100 K, and these rates give no reliable activation energy."}, "known_errors": "These calculations missed their check against measurements, in every method. On 31 measured rates of molecules in water, ωB97M-V's barriers are 13 kJ/mol (17%) off on average, which is over a hundredfold in rate. It orders 49 of 53 clearly different pairs of molecules' rates rightly, but its differences are about as far off as the measured ones are large. Against 19 etch rates of Si, Ge and their compounds, each taken as one site's barrier, it's 27 kJ/mol (30%) off, and orders only 16 of 21 clear pairs rightly, so it doesn't predict selectivities. Its 22 activation energies are 30 kJ/mol (51%) too low on average. No molecule tested an oxidation, fluoride's attack on Si, or any bond of Si or Ge but Si–O, and nothing tested HfO₂, ZrO₂, a low-k film or any III–V compound but AlN. For Si–O bonds, ωB97M-V's barriers are 13 kJ/mol (19%) too high on average for four methylsiloxanes with H₃O⁺ and OH⁻, but 30 (30%) too low against six etch rates of silica. In our own tests, three new searches in place of the one, with an earlier and less thorough way of following them up, moved 102 barriers by 4 kJ/mol (6%) on average, 13 of them by over 10, and by at most 26. Converging and vibrating the structures again in a triple-zeta basis on every atom moved 21 smaller cases' barriers by 1.2 kJ/mol (1.4%) on average, and by at most 4. The forces leave out the grid's response. Adding it, on a finer grid, moved 34 structures' free energies by 0.3 kJ/mol on average (0.4% of a typical barrier), and by at most 3.", "separate_reactants": {"about": "The zero of every level is the cluster alone at 1 mol/L, and the etchant together with its waters at 1 mol/L, each in the continuum. Its metal has taken up no more water there, so the other levels include any that it then binds.", "cluster": {"centre": "Si2", "centre's_charge": 1.95, "centre's_neighbours": [{"atoms": "Si2–O5", "group": "O(Ti), which leaves", "length_ang": 1.634, "bond_order": 0.74, "charge": -0.91, "hydrogen_bonds_accepted": 0}, {"atoms": "Si2–O1", "group": "OH", "length_ang": 1.634, "bond_order": 0.75, "charge": -0.92, "hydrogen_bonds_accepted": 0, "angle_from_the_leaving_atom": 112}, {"atoms": "Si2–O3", "group": "OH", "length_ang": 1.634, "bond_order": 0.74, "charge": -0.92, "hydrogen_bonds_accepted": 0, "angle_from_the_leaving_atom": 112}, {"atoms": "Si2–O4", "group": "OH", "length_ang": 1.641, "bond_order": 0.74, "charge": -0.93, "hydrogen_bonds_accepted": 0, "angle_from_the_leaving_atom": 107}], "highest_filled_eV": -11.263, "lowest_empty_eV": 0.496}, "etchant_with_its_waters": {"molecules": "F⁻ + 3 H₂O", "highest_filled_eV": -11.043, "imaginary_modes_counted_as_real_per_cm": ["44i"]}}, "mechanism": "associative: the centre takes a new group, and the bond breaks afterwards", "lowest_path_found": [{"point": "the reactants' complex", "molecules": "SiTiH₆O₇ + F⁻ + 3 H₂O", "free_energy_at_25_C_kJ_per_mol": {"ωB97M-V": -2.8, "PBE0-D3(BJ)": -11.3, "r²SCAN-D4": -17.2, "LC-ωPBE-D3(BJ)": 1.2, "ωB97M-V in C-PCM": -14.1}, "energy_without_thermal_terms_by_ωB97M-V_kJ_per_mol": -88.0, "centre": "Si6", "centre's_charge": 1.92, "centre's_neighbours": [{"atoms": "Si6–O5", "group": "O(Ti), which leaves", "length_ang": 1.633, "bond_order": 0.74, "charge": -0.92, "hydrogen_bonds_accepted": 0}, {"atoms": "Si6–O7", "group": "OH", "length_ang": 1.628, "bond_order": 0.77, "charge": -0.96, "hydrogen_bonds_accepted": 0, "angle_from_the_leaving_atom": 110}, {"atoms": "Si6–O8", "group": "OH", "length_ang": 1.643, "bond_order": 0.73, "charge": -0.92, "hydrogen_bonds_accepted": 0, "angle_from_the_leaving_atom": 112}, {"atoms": "Si6–O9", "group": "OH", "length_ang": 1.636, "bond_order": 0.75, "charge": -0.95, "hydrogen_bonds_accepted": 0, "angle_from_the_leaving_atom": 109}]}, {"point": "saddle 1", "what": "Between the two ends of its descents, Si6–F10 forms.", "unstable_mode_per_cm": "171i", "that_mode_mostly_changes": ["Si6–F10"], "free_energy_at_25_C_kJ_per_mol": {"ωB97M-V": 31.3, "PBE0-D3(BJ)": 33.9, "r²SCAN-D4": 24.5, "LC-ωPBE-D3(BJ)": 39.7, "ωB97M-V in C-PCM": 25.0}, "energy_without_thermal_terms_by_ωB97M-V_kJ_per_mol": -53.9, "centre": "Si6", "centre's_charge": 1.9, "centre's_neighbours": [{"atoms": "Si6–O5", "group": "O(Ti), which leaves", "length_ang": 1.634, "bond_order": 0.71, "charge": -0.88, "hydrogen_bonds_accepted": 0}, {"atoms": "Si6–O7", "group": "OH", "length_ang": 1.655, "bond_order": 0.73, "charge": -0.92, "hydrogen_bonds_accepted": 0, "angle_from_the_leaving_atom": 118}, {"atoms": "Si6–O8", "group": "OH", "length_ang": 1.69, "bond_order": 0.63, "charge": -0.9, "hydrogen_bonds_accepted": 1, "angle_from_the_leaving_atom": 97}, {"atoms": "Si6–O9", "group": "OH", "length_ang": 1.654, "bond_order": 0.73, "charge": -0.92, "hydrogen_bonds_accepted": 0, "angle_from_the_leaving_atom": 117}, {"atoms": "Si6–F10", "group": "F", "length_ang": 2.192, "bond_order": 0.22, "charge": -0.67, "hydrogen_bonds_accepted": 2, "angle_from_the_leaving_atom": 83}]}, {"point": "intermediate 1", "what": "an adduct", "molecules": "SiTiH₆O₇F⁻ + 3 H₂O", "free_energy_at_25_C_kJ_per_mol": {"ωB97M-V": 9.2, "PBE0-D3(BJ)": 9.1, "r²SCAN-D4": 2.7, "LC-ωPBE-D3(BJ)": 16.2, "ωB97M-V in C-PCM": -7.4}, "energy_without_thermal_terms_by_ωB97M-V_kJ_per_mol": -78.6, "centre": "Si6", "centre's_charge": 1.91, "centre's_neighbours": [{"atoms": "Si6–O5", "group": "O(Ti), which leaves", "length_ang": 1.724, "bond_order": 0.57, "charge": -0.83, "hydrogen_bonds_accepted": 0}, {"atoms": "Si6–O7", "group": "OH", "length_ang": 1.689, "bond_order": 0.67, "charge": -0.88, "hydrogen_bonds_accepted": 1, "angle_from_the_leaving_atom": 91}, {"atoms": "Si6–O8", "group": "OH", "length_ang": 1.689, "bond_order": 0.67, "charge": -0.88, "hydrogen_bonds_accepted": 1, "angle_from_the_leaving_atom": 91}, {"atoms": "Si6–O9", "group": "OH", "length_ang": 1.689, "bond_order": 0.66, "charge": -0.88, "hydrogen_bonds_accepted": 1, "angle_from_the_leaving_atom": 91}, {"atoms": "Si6–F10", "group": "F", "length_ang": 1.755, "bond_order": 0.47, "charge": -0.67, "hydrogen_bonds_accepted": 0, "angle_from_the_leaving_atom": 180}]}, {"point": "saddle 2", "what": "Between the two ends of its descents, Si6–O5 breaks.", "unstable_mode_per_cm": "188i", "that_mode_mostly_changes": ["O5–Si6"], "free_energy_at_25_C_kJ_per_mol": {"ωB97M-V": 38.2, "PBE0-D3(BJ)": 42.9, "r²SCAN-D4": 34.0, "LC-ωPBE-D3(BJ)": 49.2, "ωB97M-V in C-PCM": 28.1}, "energy_without_thermal_terms_by_ωB97M-V_kJ_per_mol": -50.2, "centre": "Si6", "centre's_charge": 1.93, "centre's_neighbours": [{"atoms": "Si6–O5", "group": "O(Ti), which leaves", "length_ang": 2.266, "bond_order": 0.24, "charge": -0.76, "hydrogen_bonds_accepted": 0}, {"atoms": "Si6–O7", "group": "OH", "length_ang": 1.647, "bond_order": 0.73, "charge": -0.91, "hydrogen_bonds_accepted": 1, "angle_from_the_leaving_atom": 86}, {"atoms": "Si6–O8", "group": "OH", "length_ang": 1.653, "bond_order": 0.73, "charge": -0.92, "hydrogen_bonds_accepted": 0, "angle_from_the_leaving_atom": 80}, {"atoms": "Si6–O9", "group": "OH", "length_ang": 1.637, "bond_order": 0.76, "charge": -0.93, "hydrogen_bonds_accepted": 0, "angle_from_the_leaving_atom": 86}, {"atoms": "Si6–F10", "group": "F", "length_ang": 1.652, "bond_order": 0.54, "charge": -0.63, "hydrogen_bonds_accepted": 0, "angle_from_the_leaving_atom": 175}]}, {"point": "the products' complex", "molecules": "TiH₃O₄⁻ + SiH₃O₃F + 3 H₂O", "free_energy_at_25_C_kJ_per_mol": {"ωB97M-V": 12.6, "PBE0-D3(BJ)": 4.9, "r²SCAN-D4": -1.5, "LC-ωPBE-D3(BJ)": 19.3, "ωB97M-V in C-PCM": 0.2}, "energy_without_thermal_terms_by_ωB97M-V_kJ_per_mol": -74.5, "centre": "Si6", "centre's_charge": 1.99, "centre's_neighbours": [{"atoms": "Si6–O5", "group": "O(Ti), which leaves", "length_ang": 3.628, "bond_order": 0, "charge": -0.78, "hydrogen_bonds_accepted": 2}, {"atoms": "Si6–O7", "group": "OH", "length_ang": 1.628, "bond_order": 0.76, "charge": -0.93, "hydrogen_bonds_accepted": 1}, {"atoms": "Si6–O8", "group": "OH", "length_ang": 1.621, "bond_order": 0.79, "charge": -0.95, "hydrogen_bonds_accepted": 0}, {"atoms": "Si6–O9", "group": "OH", "length_ang": 1.62, "bond_order": 0.79, "charge": -0.95, "hydrogen_bonds_accepted": 0}, {"atoms": "Si6–F10", "group": "F", "length_ang": 1.614, "bond_order": 0.61, "charge": -0.59, "hydrogen_bonds_accepted": 0}]}], "barrier": {"at_25_C_kJ_per_mol": {"ωB97M-V": 41.0, "PBE0-D3(BJ)": 54.2, "r²SCAN-D4": 51.2, "LC-ωPBE-D3(BJ)": 49.2, "ωB97M-V in C-PCM": 42.3}, "range_over_the_methods_kJ_per_mol": 13.2, "that_range_as_percent_of_ωB97M-V's_barrier": 32, "by_ωB97M-V_it_runs": "from the reactants' complex to saddle 2", "its_parts_by_ωB97M-V_kJ_per_mol": {"energy_in_a_vacuum": 70.3, "the_continuum": -32.5, "zero_point_energy": 1.3, "thermal_enthalpy": -0.6, "minus_T_times_entropy": 2.5}, "the_same_rise_by_the_structures'_B3LYP-D4_kJ_per_mol": 62.4}, "rates": [{"celsius": 25, "barrier_by_ωB97M-V_kJ_per_mol": 41.0, "log10_of_the_rate_per_second_with_1_mol_per_L_of_etchant": {"ωB97M-V": 5.6, "PBE0-D3(BJ)": 3.3, "r²SCAN-D4": 3.8, "LC-ωPBE-D3(BJ)": 4.2, "ωB97M-V in C-PCM": 5.4}}, {"celsius": 80, "barrier_by_ωB97M-V_kJ_per_mol": 51.4, "log10_of_the_rate_per_second_with_1_mol_per_L_of_etchant": {"ωB97M-V": 5.3, "PBE0-D3(BJ)": 4.6, "r²SCAN-D4": 5.3, "LC-ωPBE-D3(BJ)": 3.6, "ωB97M-V in C-PCM": 6.6}}], "net_reaction": {"about": "That bond's reaction with the neutral reagent, between separate molecules in the continuum with no explicit water, each at 1 mol/L but for water, which is pure. Against eight measured equilibria, ωB97M-V's net reactions are 28 kJ/mol (109%) too favourable for the four in which HF replaces a borate's OH, and 6 (47%) off on average for the rest. Against the NBS tables (Wagman et al., J. Phys. Chem. Ref. Data 11, Suppl. 2, 1982), ωB97M-V in SMD hydrates a lone HF 14 kJ/mol (43%) too weakly, and a water 4 kJ/mol (16%) too strongly, which by itself makes the side with HF too high.", "smiles": "F + O[Si](O)(O)[O][Ti]([OH])([OH])[OH] >> O[Si](O)(O)F + [OH][Ti]([OH])([OH])[OH]", "free_energy_at_25_C_kJ_per_mol": {"ωB97M-V": -31.1, "PBE0-D3(BJ)": -27.8, "r²SCAN-D4": -32.6, "LC-ωPBE-D3(BJ)": -28.3, "CCSD(T)": -26.4, "ωB97M-V in C-PCM": -29.3}, "energy_without_thermal_terms_by_ωB97M-V_kJ_per_mol": -9.4}, "other_saddles_or_held_points": {"about": "These are the structures' own B3LYP-D4 energies, with no thermal terms, above the reactants' complex. None is on the paths above.", "list": [{"between": ["the products' complex", "an adduct"], "is_a_saddle": true, "energy_kJ_per_mol": 61.5, "changing_bonds_ang": ["O–Si 2.23"]}, {"between": ["the reactants' complex", "an adduct"], "is_a_saddle": true, "energy_kJ_per_mol": 79.5, "changing_bonds_ang": ["Si–F 2.23"]}, {"between": ["intermediate 1", "an adduct"], "is_a_saddle": true, "energy_kJ_per_mol": 82.2, "changing_bonds_ang": ["O–H 1.52", "O–H 1.03", "O–H 1.23", "O–H 1.50", "O–H 1.19", "O–H 1.04"]}]}, "starts_in_the_search": 9731, "series": ["Si(OH)₃ bound to a metal through O, in which what changes is the group that leaves", "Si(OH)₃–OTi(OH)₃ with each etchant"], "structures_ang": {"the separate cluster": ["O 0.521 -0.227 -2.953", "Si -0.075 0.520 -1.628", "O 0.066 2.094 -2.047", "O -1.636 0.092 -1.358", "O 0.772 0.167 -0.277", "Ti 0.505 -0.461 1.419", "O 1.384 -2.027 1.698", "O -1.304 -0.715 1.428", "O 1.057 0.700 2.686", "H 0.491 -1.194 -2.992", "H -0.253 2.767 -1.428", "H -1.828 -0.224 -0.451", "H 1.195 -2.852 1.221", "H -1.922 -0.311 2.059", "H 1.029 1.670 2.623"], "the reactants' complex": ["O 0.699 1.780 -1.177", "Ti -0.454 1.880 0.233", "O -1.988 1.078 -0.204", "O -0.717 3.652 0.652", "O 0.238 0.943 1.643", "Si 0.522 -0.467 2.417", "O -0.760 -1.462 2.278", "O 0.683 -0.262 4.039", "O 1.921 -1.104 1.855", "F -2.009 -1.436 0.038", "O -0.196 -1.868 -1.742", "O -0.097 0.360 -3.331", "O 2.132 -0.704 -0.792", "H 0.399 1.342 -2.022", "H -2.068 0.066 -0.131", "H -1.423 3.943 1.251", "H -1.259 -1.477 1.408", "H 1.496 0.150 4.364", "H 2.072 -0.990 0.875", "H -0.919 -1.766 -1.056", "H -0.276 -2.765 -2.096", "H -0.987 0.596 -3.636", "H -0.209 -0.494 -2.844", "H 1.831 0.223 -0.879", "H 1.368 -1.219 -1.143"], "saddle 1": ["O 1.535 2.286 -1.466", "Ti 1.294 1.302 0.034", "O 2.694 0.179 0.295", "O 1.089 2.343 1.557", "O -0.199 0.337 -0.183", "Si -1.225 -0.881 -0.545", "O -0.585 -2.344 -0.979", "O -1.665 -0.330 -2.081", "O -2.715 -0.858 0.173", "F -0.664 -1.602 1.447", "O -0.475 0.464 3.171", "O -0.376 1.742 -3.303", "O 1.914 -2.001 1.686", "H 0.853 2.171 -2.187", "H 2.499 -0.658 0.804", "H 0.634 3.200 1.520", "H -0.299 -2.867 -0.215", "H -2.260 -0.888 -2.600", "H -2.681 -1.182 1.086", "H 0.038 1.148 2.697", "H -0.551 -0.278 2.526", "H -1.026 2.453 -3.408", "H -0.876 0.998 -2.879", "H 0.928 -1.895 1.602", "H 2.119 -2.840 1.247"], "intermediate 1": ["O -1.793 1.946 -1.484", "Ti -0.480 1.867 -0.192", "O -1.141 2.487 1.412", "O 0.957 2.896 -0.708", "O 0.033 0.206 -0.003", "Si 0.540 -1.431 0.188", "O 2.107 -1.026 -0.293", "O 0.122 -1.397 1.824", "O -0.590 -1.941 -0.958", "F 1.059 -3.095 0.381", "O -1.079 0.516 3.327", "O -2.444 -0.566 -2.388", "O 3.200 1.343 -1.043", "H -1.785 -1.082 -1.855", "H -1.170 1.837 2.160", "H 1.810 2.416 -0.868", "H 2.719 -1.776 -0.298", "H 0.294 -2.228 2.288", "H -0.580 -2.896 -1.117", "H -0.661 -0.197 2.779", "H -1.964 0.182 3.540", "H -2.102 1.083 -1.857", "H -3.309 -0.860 -2.067", "H 2.806 0.468 -0.793", "H 3.449 1.249 -1.975"], "saddle 2": ["O 0.537 1.751 0.727", "Ti -0.685 1.745 -0.719", "O -2.444 1.383 -0.132", "O -0.578 3.291 -1.731", "O -0.195 0.361 -1.558", "Si 1.302 -1.323 -1.315", "O 2.069 -0.348 -0.232", "O 1.474 -1.031 -2.933", "O 0.033 -2.207 -0.778", "F 2.419 -2.539 -1.281", "O -2.124 -1.196 0.606", "O -0.364 -0.180 2.570", "O 2.062 -1.556 2.365", "H 0.862 2.577 1.118", "H -2.914 2.035 0.410", "H -0.227 3.337 -2.634", "H 1.605 0.455 0.101", "H 0.892 -0.314 -3.227", "H -0.759 -1.757 -0.402", "H -2.419 -0.285 0.349", "H -2.925 -1.734 0.688", "H -1.016 -0.644 2.002", "H -0.045 0.553 1.997", "H 1.185 -1.147 2.545", "H 2.258 -1.227 1.465"], "the products' complex": ["O 0.899 2.217 0.882", "Ti -0.378 2.131 -0.517", "O -2.033 1.546 0.172", "O -0.552 3.771 -1.359", "O 0.187 0.911 -1.555", "Si 2.102 -1.233 0.656", "O 1.362 -0.234 1.708", "O 2.226 -0.580 -0.822", "O 1.437 -2.710 0.712", "F 3.623 -1.482 1.136", "O -1.156 -2.677 0.166", "O -1.487 -0.557 1.904", "O -1.161 -1.335 -2.241", "H 0.806 2.899 1.566", "H -2.599 2.199 0.614", "H -0.335 3.930 -2.290", "H 1.258 0.734 1.455", "H 1.469 -0.002 -1.142", "H 0.456 -2.769 0.499", "H -1.405 -1.957 0.796", "H -1.190 -2.243 -0.722", "H -1.742 0.189 1.310", "H -0.515 -0.464 1.985", "H -0.672 -0.499 -2.021", "H -0.602 -1.785 -2.893"]}, "run_times": ["search by a learned potential (OrbMol-v2) plus a model of solvation (25 atoms): 749 s on 32 vCPUs (AMD EPYC).", "convergence of saddles, with the descents to their ends, by B3LYP-D4 in C-PCM water, in PySCF, 8 runs (25 atoms): 570 to 1,039 s each on 8 vCPUs (AMD EPYC, Intel Xeon).", "relaxation of the lowest candidates by B3LYP-D4 in C-PCM water, in PySCF, 6 runs (15 to 25 atoms): 223 to 622 s each on 8 vCPUs (AMD EPYC, Intel Xeon).", "search by a learned potential (OrbMol-v2) plus a model of solvation, 5 runs (10 to 25 atoms): 97 to 1,183 s each on 16 vCPUs (AMD EPYC, Intel Xeon).", "vibrations by B3LYP-D4 in C-PCM water, in PySCF, 8 runs (15 to 25 atoms): 231 to 1,334 s each on 16 vCPUs (AMD EPYC).", "def2-TZVPD single points in PySCF, in four functionals in SMD water, and in ωB97M-V also in C-PCM and a vacuum, 12 runs (25 atoms): 613 to 945 s each on 8 vCPUs (AMD EPYC, Intel Xeon).", "relaxation of the lowest candidates by B3LYP-D4 in C-PCM water, in PySCF, 4 runs (2 to 10 atoms): 12 to 163 s each on 4 vCPUs (AMD EPYC, Intel Xeon).", "vibrations by B3LYP-D4 in C-PCM water, in PySCF, 4 runs (2 to 10 atoms): 7 to 149 s each on 4 vCPUs (AMD EPYC, Intel Xeon).", "search by a learned potential (OrbMol-v2) plus a model of solvation, 3 runs (2 to 9 atoms): 11 to 205 s each on 4 vCPUs (AMD EPYC, Intel Xeon).", "def2-TZVPD single points in PySCF, in four functionals in SMD water, and in ωB97M-V also in C-PCM and a vacuum, 5 runs (2 to 15 atoms): 11 to 328 s each on 4 vCPUs (AMD EPYC, Intel Xeon)."]}